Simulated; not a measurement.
{"formula": "YbO(OH)", "space_group": "Pnma", "property": "effective masses", "method": {"name": "r²SCAN without spin–orbit coupling or phonons, as the bare bands' conductivity masses, averaged over each edge's carriers at 300 K", "program": "The DFT code and BoltzTraP2 26.3.1"}, "notes": ["A carrier's mass is the harmonic mean over directions.", "The distance to the next band is the least at one k-point, among the states within 0.1 eV of the edge.", "A density-of-states mass is that of one band with both spins which would hold as many carriers.", "Spin–orbit coupling on its heavy atoms can change the masses markedly.", "The moments are held in their order, which a real crystal may have lost at 300 K. Another order, even of nearly the same energy, can halve or double a heavy mass.", "The remaining notes are on the crystal's structure and ground state.", "r²SCAN binds trivalent Yb too weakly, by about 0.6 eV for each Yb atom beyond its usual error, and divalent YbCl₂ by 0.4, in our tests against measurement. It also puts Yb's filled 4f levels too high, which narrows the gap of a compound of divalent Yb or closes it.", "Beside the open 4f shell of trivalent Ce, Eu or Yb, the gap in r²SCAN usually opens at the 4f levels, and was 4 to 8 times too narrow in our tests on five oxides.", "With spin–orbit coupling a gap in r²SCAN is usually too narrow, so it needn't be nearer the real one than the gap without.", "r²SCAN can choose the wrong magnetic order, or give one to a crystal that really has none."], "caution": "Some of these results are doubtful; see the notes after them.", "structure": {"cell": {"a": 10.798, "b": 3.439, "c": 4.956}, "sites": [["Yb", "4c", 0.1442, 0.25, 0.0946], ["O", "4c", 0.3087, 0.25, 0.8404], ["O", "4c", 0.4338, 0.25, 0.3243], ["H", "4c", 0.4017, 0.25, 0.1379]], "relaxed_in": "r²SCAN", "starting_structure": "a guess, made by putting other elements into another crystal's structure, and relaxing or resizing it with learned potentials"}, "values": {"electron_mass_mₑ": 28, "electron_masses_by_direction_mₑ": {"along c": 25, "along b": 29, "along a": 30}, "electron_density_of_states_mass_mₑ": 13, "effective_density_of_conduction_states_at_300_K_per_cm3": 1.2e+21, "conduction_bottom_at": "Γ", "distance_to_the_next_conduction_band_of_its_spin_eV": 0.0, "distance_to_the_conduction_bottom_of_the_other_spin_eV": 3.52, "hole_mass_mₑ": 3.7, "hole_masses_by_direction_mₑ": {"along b": 1.9, "along a": 4.5, "along c": 20}, "hole_density_of_states_mass_mₑ": 4.0, "effective_density_of_valence_states_at_300_K_per_cm3": 2e+20, "valence_top_at": "Γ", "distance_to_the_next_valence_band_of_its_spin_eV": 0.0, "distance_to_the_valence_top_of_the_other_spin_eV": 0.69}, "ground_state": {"method": "r²SCAN", "program": "dft", "energy_above_hull_meV_per_atom": 27, "magnetic_order": "ferromagnetic", "kind_of_order_is_decided_in_this_method": false}, "notes_on_the_results": {"notes": ["HSE06 puts a band edge in another valley, so the masses may differ from these.", "HSE06 puts the valence top in the other spin, so the holes' masses may differ from these.", "The gap of these bands, 0.66 eV, is well under HSE06's, 5.06, so their edges may be other states than the real ones, or have other shapes.", "The remaining notes are on the crystal's structure and ground state.", "The crystal lies 27 meV per atom above another structure of this formula, one from the Materials Project in space group P2_1/m.", "The magnetic order is undecided, since the lowest states are too close to rank with confidence.", "The gap depends on the order: in r²SCAN and on the same k-points, another state, with opposed spins and no net moment, has a gap that is 0.14 eV wider."], "on_the_method": {"known_error": "We have no test on magnets or on bands as narrow as its electrons' and holes', whose masses depend strongly on the functional, and whose real carriers often hop as small polarons."}}, "run_times": {"this_property": ["r²SCAN single point with band energies, 7 runs (16 atoms, 216 k-points, spin-polarised): from 20 s (bands at 168 k-points) to 52 s (bands at 320 k-points) on 16 vCPUs (Intel Xeon), summing to 4.1 min.", "BoltzTraP2, band interpolation and Boltzmann transport (16 atoms, 12 bands, 411 irreducible k-points): 21 s on 4 vCPUs (AMD EPYC).", "Together these used 68 vCPU-minutes."]}}